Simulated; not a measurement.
{"formula": "MgRuIn2", "space_group": "Cmcm", "property": "Bader charges", "method": {"name": "r²SCAN, with Bader's analysis of the density", "program": "our DFT code", "known_error": "In our tests on over 100 crystals, our DFT code's and VASP's mean charges of an element differed by 0.01 e in the median, and by about 0.3 e at most, in perchlorates, where our DFT code's match a calculation with all the electrons."}, "notes": ["A Bader charge is not an oxidation state: in a salt it's usually smaller, and in an alloy it also counts how the atoms share the space.", "Our own script averages the atoms' charges, and gives any maximum of the density on a bond between two like atoms of a non-metal or metalloid to those atoms.", "Electrons between the atoms, as in an electride, count as an atom's unless the density has a maximum there."], "structure": {"cell": {"a": 3.454, "b": 10.458, "c": 8.685}, "sites": [["Mg", "4c", 0, 0.0495, 0.25], ["Ru", "4c", 0, 0.7567, 0.25], ["In", "8f", 0, 0.363, 0.046]], "relaxed_in": "r²SCAN", "starting_structure": "a calculated one from the Alexandria database"}, "values": {"mean_charges_e": {"Mg": 1.54, "Ru": -1.44, "In": -0.05}, "mean_basin_volumes_Å3": {"Mg": 6.8, "Ru": 25.5, "In": 23.0}}, "ground_state": {"method": "r²SCAN", "program": "our DFT code", "energy_above_hull_meV_per_atom": 81, "magnetic_order": "none"}, "run_times": {"this_property": ["Our DFT code, r²SCAN single point with Bader charges (8 atoms, 576 k-points): 28 s on 4 vCPUs (AMD EPYC)."]}}